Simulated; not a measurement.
{"formula": "BiScS2", "space_group": "P2/c", "property": "orbital make-up of the electronic states", "method": {"name": "r²SCAN+rVV10, with Löwdin's projections of the states", "program": "our DFT code", "known_error": "In our tests on 61 crystals, our DFT code and VASP agreed within 0.05 eV on a centre and 1 point on a share nine times in ten, but another choice of orbitals often changes a share by 10 to 60% of itself, and typically moves a centre by 0.1 eV, or by 0.3 for an early metal's d and 0.7 for a metal's p."}, "notes": ["Our DFT code projects the states on free atoms' orbitals, made orthogonal by Löwdin's method, and our own script averages over energy, so counts and shares are approximate.", "A shell's centre is the mean energy of the middle 80% of its filled states, over all its element's atoms, and its marks are the means around their 10% and 90% points. Its count includes its share of the bonds, so a formally empty shell has one too.", "Energies are from the Fermi level, and states are counted down to −17 eV. A shell may have gaps between its marks, so its centre is a mean and needn't be a level. Weight in a distant band can pull a mark far out, and the centre too.", "Densities of states are of both spins, and are converged to about 5%, except beside narrow peaks and in dips. Those at the Fermi level are averaged over about 0.1 eV, so beside a steep edge they take in its tail.", "The rest of the states lies in shells that aren't named, such as most elements' outer s, or in no orbital, as between the atoms. Most metals' empty p shells aren't projected on, so their neighbours' counts and shares take in part of that weight.", "The d shell of Sc is wide enough to take in part of the neighbours' states, so its weight in the filled states and at the Fermi level can be too high.", "These states are calculated without spin–orbit coupling, which would split Bi 6p."], "values": {"filled_shells": {"Bi 6s": {"electrons_per_atom": 1.9, "centre_eV": -10.9, "lower_mark_eV": -13.3, "upper_mark_eV": -6.4}, "Bi 6p": {"electrons_per_atom": 2.7, "centre_eV": -2.94, "lower_mark_eV": null, "upper_mark_eV": -0.7}, "Sc 3d": {"electrons_per_atom": 1.6, "centre_eV": null, "lower_mark_eV": null, "upper_mark_eV": -2.2}, "S 3p": {"electrons_per_atom": 4.8, "centre_eV": -3.29, "lower_mark_eV": -4.9, "upper_mark_eV": -1.9}}, "states_at_the_fermi_level_per_eV_per_atom": 0.13, "mean_states_per_eV_per_atom_in_ranges_from_the_fermi_level": {"−1.5 to 0 eV": 0.2, "−0.3 to 0 eV": 0.13, "0 to 0.3 eV": 0.13, "0 to 1.5 eV": 0.34}, "shares_at_the_fermi_level_percent": {"Bi 6p": 80, "S 3p": 7, "Bi 6s": 5, "Sc 3d": 5, "the rest": 3}, "states_at_the_fermi_level_per_eV_per_atom_of_its_element": {"Bi 6s": 0.027, "Bi 6p": 0.4, "Sc 3d": 0.025, "S 3p": 0.018}}, "structure": {"cell": {"a": 8.655, "b": 3.657, "c": 6.367, "beta": 104.25}, "sites": [["Bi", "2e", 0, 0.1797, 0.25], ["Sc", "2f", 0.5, 0.7474, 0.25], ["S", "4g", 0.3295, 0.2452, 0.3602]], "relaxed_in": "r²SCAN+rVV10", "starting_structure": "a calculated one from the Alexandria database"}, "ground_state": {"method": "r²SCAN+rVV10", "program": "our DFT code", "energy_above_hull_meV_per_atom": 41, "magnetic_order": "none"}, "notes_on_the_results": {"notes": ["Part of Sc 3d lies far down, among the s bands, which pull its lower mark down to −10.5 eV, and can pull its centre too, which comes out at −3.81 eV, so neither is given as a value.", "Part of Bi 6p lies far down, among the s bands, which pull its lower mark down to −7.8 eV, so that isn't given as a value.", "Within 1.5 eV of the Fermi level the density of states, per eV and atom and averaged over about 0.1 eV, is highest (0.68) at the upper end of that range. Within 1.5 eV of the Fermi level it is lowest (0.12) at −0.35 eV.", "The remaining notes are on the crystal's structure and ground state.", "The crystal's relaxation began in space group P-1 with 8 atoms in the primitive cell, and ended within 0.03 Å of the higher symmetry of space group P2/c."]}, "run_times": {"this_property": ["Our DFT code, r²SCAN+rVV10 single point with density of states (8 atoms, 300 k-points, 1,584-point k-mesh for the density of states): 37 s on 16 vCPUs (AMD EPYC)."]}}